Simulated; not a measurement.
{"formula": "Ga2S3", "space_group": "Imm2", "property": "point defect", "of": {"defect": "interstitial H"}, "method": {"name": "r²SCAN supercell at one k-point, searched from several starting structures in PBEsol, corrected for its size, and set against HSE06's band edges", "program": "VASP 6.6.1, with our DFT code for the band edges and the permittivity, and pydefect 0.10.1 for the correction", "known_error": "Hydrogen's levels were 0.07 eV from measured ones on average in eight semiconductors; formation energies were 0.5 eV off for Schottky and Frenkel pairs, nearly all in halides, and a like calculation of neutral oxygen vacancies was 0.8 eV off."}, "notes": ["Charges from +1 to −1 were calculated, in a supercell of 50 atoms whose images lie 11.1 Å apart. There, at one mean-value k-point, away from Γ, VASP relaxed 13 defect structures with PBEsol, and then, with r²SCAN, the best at each charge that the defect held. A relaxation stops, often at its first step in the second functional, once it is predicted to gain under 4 meV more in the first or 8 meV in the second, and that gain is counted. One that runs out of steps may have up to 50 meV left. The size correction (after Kumagai and Oba) uses a static permittivity of 7.8 to 11.1 by axis.", "Only its likeliest places were calculated, so a lower one may have been missed. Only the nearest neighbours are listed, so longer bonds may be left out. HSE06 often makes so wide a gap too narrow, by a few tenths of an eV or, in the widest, by over 2 eV, so levels may lie further from one edge or both than is given, and one just inside the true gap may be missed. The edges' error also passes into the formation energies of charged states, and of those with a shallow or localised carrier.", "The remaining notes are on the crystal's structure and ground state.", "The gap in r²SCAN is typically 20 to 30% too narrow, by our tests."], "caution": "Some of these results are doubtful; see the notes after them.", "values": {"host_band_gap_eV": 2.58, "stable_charges": [1, -1], "transition_levels": [{"charges": "+1/-1", "above_valence_band_eV": 1.86, "below_conduction_band_eV": 0.72}], "formation_energy_with_fermi_level_at_valence_band_top_eV": {"+1": -0.24, "-1": 3.49}, "formation_energy_with_fermi_level_in_mid_gap_eV": 1.05, "growth_for_these_energies": {"favours_the_defect": "most", "chemical_potentials_from_elements_at_0_K_eV": {"H": -0.71}, "in_equilibrium_with": ["H₂ gas at 1000 K and 1 bar"]}}, "structure": {"cell": {"a": 3.677, "b": 11.139, "c": 5.365}, "sites": [["Ga", "4d", 0, 0.1592, 0], ["S", "2a", 0, 0, 0.2434], ["S", "4d", 0, 0.3337, 0.236]], "relaxed_in": "r²SCAN", "starting_structure": "a calculated one from the Alexandria database"}, "ground_state": {"method": "r²SCAN", "program": "our DFT code", "energy_above_hull_meV_per_atom": 0, "magnetic_order": "none"}, "notes_on_the_results": {"notes": ["Aligned by the mean electrostatic potential, HSE06's valence-band top lies 0.43 eV below r²SCAN's, and its conduction-band bottom 0.20 eV above r²SCAN's, whose gap is 1.95 eV with the supercell's settings. Unless it is said below, a deep level stays put while those edges move, so its depth changes by that edge's shift.", "The level (+1/−1) takes more than one electron at once (negative U), and there the charge 0 lies 0.22 eV higher with its electron self-trapped (and its self-interaction taken out).", "At a charge of +1, it has 1 S at 1.43 Å. At a charge of −1, it has 2 Ga at 1.70 to 1.77 Å.", "The following capture's numbers are only for information, and aren't settled, since one of its two states is never stable. At a charge of 0 the defect can capture a hole from the valence-band top, which frees 2.09 eV. The atoms then move, by 3.6 amu^½ Å in mass-weighted distance, and give 0.86 eV to phonons, so the emission peaks at 1.22 eV. Of that relaxation, 0.13 eV is the correction for the cell's size, mostly for the ions' polarisation beyond it. The motion and its forces are only those within the cell. By the forces that set off that motion, the phonons' mean energy is 36 meV, and so the Huang–Rhys factor is 24. That makes the band 0.42 eV wide at half its height in the cold, and 0.54 eV at 300 K. The two states' parabolas cross 0.43 eV up, which is the classical barrier to capture without light. Any error in HSE06's gap passes into these energies. This capture is at the level (+1/0), 2.09 eV above the valence-band top and 0.50 eV below the conduction-band bottom. That isn't among the levels above, since the state at a charge of 0 misses being stable by 0.22 eV where it comes nearest. In that state the electron traps itself. 40% of its orbital is on one Ga, with 45% in all on four S nearby. The Ga's 4 bonds to S, of 2.28 to 2.31 Å, lengthen by between 0.15 and 0.23 Å.", "With the Fermi level at the valence-band top, the formation energy is 1.85 eV at a charge of 0. By these runs that charge is never stable.", "H₂ is taken as no richer than at 1000 K and 1 bar, and all else is at 0 K. Steam and hydrogen's other gaseous compounds are counted only as solids at 0 K, so in a crystal that hydrogen reduces easily the true formation energy is higher. With the Fermi level less than 0.24 eV above the valence-band top its energy is below zero, so it would form until it had pushed the Fermi level back.", "Another form of this crystal is 3 meV per atom lower, so this one may be unstable to a distortion that this supercell can't hold."]}, "run_times": {"this_property": ["Our DFT code, r²SCAN single point (5 atoms, 72 k-points): 5 s on 4 vCPUs (AMD EPYC).", "Our DFT code, HSE06 single point with band energies (5 atoms, 72 k-points, bands at 2 k-points): 21 s on 16 vCPUs (AMD EPYC).", "Our DFT code, r²SCAN single point with band energies (5 atoms, 243 k-points, bands at 4 k-points): 7 s on 4 vCPUs (AMD EPYC).", "Our DFT code, r²SCAN DFPT Γ-point phonons, permittivity and Born charges with their ground state (5 atoms, 128 k-points, further k-points of its own for the field's response): 19 s on 16 vCPUs (AMD EPYC).", "pydefect, finite-size charge corrections, 19 runs: 2 to 3 s each on 4 vCPUs (AMD EPYC), summing to 42 s.", "Its runs, timed or not, include those on the perfect crystal, and any on an element, but not those behind its hull of competing phases."]}}